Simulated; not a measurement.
{"formula": "Co4ZnGa5", "space_group": "P4/mmm", "property": "plasma frequency and Fermi velocity", "method": {"name": "r²SCAN", "program": "The DFT code and BoltzTraP2 26.3.1", "known_error": "In our tests on 28 metals, its plasma frequencies missed the measured ones by 13% in the median and were mostly too high, most of all in the magnets Fe and FeSn, at 1.7 and 2.6 times the measured."}, "notes": ["BoltzTraP2 interpolated the bands from 180 irreducible k-points. The sums over the Fermi surface are at 300 K, without spin–orbit coupling. The plasma frequency is Drude's, unscreened. All electrons are taken to have one mean free path λ, which isn't calculated. Correlations that make electrons heavier are left out.", "These are the figures of the magnetic order that is given, and can change much with that order.", "The remaining notes are on the crystal's structure and ground state.", "r²SCAN puts the magnetic metals Cr, Fe and Co too low in energy beside many of their compounds, so one that has been made can seem unstable, most of all where that element is among its competing phases.", "r²SCAN can give a metal moments that are too large, or that the real one lacks, and can choose the wrong order."], "caution": "The crystal's structure or ground state is in some doubt; see the notes after the results.", "values": {"plasma_frequency_eV": 3.8, "rms_fermi_velocity_1e5_m_per_s": 5.05, "resistivity_times_mean_free_path_1e-16_ohm_m2": 18.0, "lowest_plasma_frequency_eV": 2.13, "highest_plasma_frequency_eV": 4.4, "resistivity_times_mean_free_path_along_best_axis_1e-16_ohm_m2": 13.7, "resistivity_times_mean_free_path_along_worst_axis_1e-16_ohm_m2": 48.1}, "structure": {"cell": {"a": 2.933, "c": 14.385}, "sites": [["Co", "2g", 0, 0, 0.2079], ["Co", "2g", 0, 0, 0.4039], ["Zn", "1a", 0, 0, 0], ["Ga", "1d", 0.5, 0.5, 0.5], ["Ga", "2h", 0.5, 0.5, 0.1182], ["Ga", "2h", 0.5, 0.5, 0.3084]], "relaxed_in": "r²SCAN", "starting_structure": "a calculated one from the Alexandria database"}, "ground_state": {"method": "r²SCAN", "program": "dft", "energy_above_hull_meV_per_atom": 89, "magnetic_order": "antiferromagnetic"}, "notes_on_the_results": {"notes": ["The plasma frequency is 4.40 eV in the ab plane and 2.13 along c, with a root mean square of 3.80. On their own k-mesh, these sums have 0.27 states per eV and atom at the Fermi level.", "The resistivity times λ is 13.7 × 10⁻¹⁶ Ω m² in the ab plane and 48.1 along c, with a harmonic mean of 18.0.", "The remaining notes are on the crystal's structure and ground state.", "The crystal's relaxation moved far from the starting structure."]}, "run_times": {"this_property": ["r²SCAN single point with band energies, 3 runs (10 atoms, 864 k-points, spin-polarised): from 47 s (bands at 180 k-points) to 1.9 min (bands at 320 k-points) on 16 vCPUs (Intel Xeon), summing to 3.7 min.", "BoltzTraP2, band interpolation and Boltzmann transport, 2 runs (10 atoms, 12 bands): 6 s (77 irreducible k-points) and 8 s (180 irreducible k-points) on 4 vCPUs (Intel Xeon).", "Together these used 61 vCPU-minutes."]}}